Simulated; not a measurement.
{"formula": "RbHgSbSe3", "space_group": "P2_1/c", "property": "band gap", "method": {"name": "HSE06, without phonons or spin–orbit coupling, but for the values that name the coupling", "program": "dft", "known_error": "In our tests on 150 semiconductors to which it gave 1 to 4 eV, HSE06 missed the measured gap by 0.3 eV on average, and was up to about 1 eV too narrow in ionic ones."}, "notes": ["HSE06's band edges were sought on its k-mesh, at points where the ground state's bands lie at or near their edges, and where its own levels pointed to a narrower gap. So a place that symmetry doesn't fix is usually taken from those bands, and is only rough.", "The change that spin–orbit coupling makes to the gap is from HSE06 made self-consistent with it.", "Coordinates of k are in the reciprocal axes of the conventional cell."], "values": {"band_gap_eV": 1.78, "gap_type": "indirect", "valence_top_at": "near k = (0.08, 0, −0.43)", "conduction_bottom_at": "Γ", "least_direct_gap_eV": 2.21, "least_direct_gap_at": "Γ", "band_gap_with_spin_orbit_eV": 1.78, "least_direct_gap_with_spin_orbit_eV": 2.14}, "structure": {"cell": {"a": 7.716, "b": 11.276, "c": 8.885, "beta": 106.77}, "sites": [["Rb", "4e", 0.0083, 0.2364, 0.3786], ["Hg", "4e", 0.411, 0.7488, 0.4779], ["Sb", "4e", 0.4367, 0.0014, 0.2334], ["Se", "4e", 0.2241, 0.5504, 0.4558], ["Se", "4e", 0.2233, 0.5519, 0.9044], ["Se", "4e", 0.3647, 0.2295, 0.2165]], "relaxed_in": "r²SCAN+rVV10", "starting_structure": "a measured one from the Crystallography Open Database"}, "measured": ["The measured optical gap is about 1.7 eV, at an unstated temperature, by diffuse reflectance, taken here to be of the form with space group P2_1/c (Chen et al., 1999).", "A measured optical gap includes the effect of vibrations, which usually narrow it, by as much as 1 eV in the widest gaps. The exciton's binding lowers it too, and only some calculations include that. It can lie above a calculated one where the gap is indirect or forbidden, or where it is read from a Tauc plot, which depends on the kind of transition that is assumed."], "ground_state": {"method": "r²SCAN+rVV10", "program": "dft", "energy_above_hull_meV_per_atom": 0, "band_gap_eV": 1.31, "band_gap_with_spin_orbit_eV": 1.31, "magnetic_order": "none"}, "run_times": {"this_property": ["HSE06 single point with band energies (24 atoms, 20 k-points, bands at 6 k-points): 51 s on 32 vCPUs (AMD EPYC).", "HSE06 single point with band energies (24 atoms, 6 k-points, bands at 1 k-point): 24 s on 16 vCPUs (AMD EPYC).", "HSE06+SOC single point with band energies (24 atoms, 6 k-points, bands at 1 k-point): 99 s on 32 vCPUs (AMD EPYC).", "Together these used 86 vCPU-minutes."]}}